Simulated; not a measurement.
{"formula": "PbBe2(PO4)2", "space_group": "P2_1/c", "property": "orbital make-up of the electronic states", "method": {"name": "r²SCAN, with Löwdin's projections of the states", "program": "our DFT code", "known_error": "In our tests on 61 crystals, our DFT code and VASP agreed within 0.05 eV on a centre and 1 point on a share nine times in ten, but another choice of orbitals often changes a share by 10 to 60% of itself, and typically moves a centre by 0.1 eV, or by 0.3 for an early metal's d and 0.7 for a metal's p."}, "notes": ["Our DFT code projects the states on free atoms' orbitals, made orthogonal by Löwdin's method, and our own script averages over energy, so counts and shares are approximate.", "A shell's centre is the mean energy of the middle 80% of its filled states, over all its element's atoms, and its marks are the means around their 10% and 90% points. Its count includes its share of the bonds, so a formally empty shell has one too.", "What a shell has below the lowest energy that is counted, as in the 2s bands of N, O and F, is left out, so its count can be short.", "Energies are from the valence-band top, and states are counted down to −12 eV, or −17 for Pb 6s. A shell may have gaps between its marks, so its centre is a mean and needn't be a level. Weight in a distant band can pull a mark far out, and the centre too.", "The shares of the highest filled and the lowest empty state are means over any states that are degenerate with them. Those within 0.3 eV can differ, since a flatter band nearby can outweigh that state.", "The rest of the states lies in shells that aren't named, such as most elements' outer s, or in no orbital, as between the atoms.", "These states are calculated without spin–orbit coupling, which would split Pb 6p.", "The remaining notes are on the crystal's structure and ground state.", "The gap in r²SCAN is typically 20 to 30% too narrow, by our tests.", "With spin–orbit coupling a gap in r²SCAN is usually too narrow, so it needn't be nearer the real one than the gap without."], "caution": "The crystal's structure or ground state is in some doubt; see the notes after the results.", "structure": {"cell": {"a": 8.082, "b": 9.048, "c": 8.42, "beta": 90.11}, "sites": [["Pb", "4e", 0.2437, 0.0924, 0.3941], ["Be", "4e", 0.0717, 0.0825, 0.7736], ["Be", "4e", 0.4241, 0.6932, 0.4349], ["P", "4e", 0.0658, 0.6958, 0.4317], ["P", "4e", 0.4364, 0.0871, 0.7692], ["O", "4e", 0.0181, 0.5871, 0.2977], ["O", "4e", 0.0473, 0.6442, 0.8688], ["O", "4e", 0.0618, 0.1794, 0.9331], ["O", "4e", 0.2389, 0.6669, 0.4934], ["O", "4e", 0.2587, 0.1014, 0.701], ["O", "4e", 0.4443, 0.1842, 0.9177], ["O", "4e", 0.4457, 0.6405, 0.8623], ["O", "4e", 0.4846, 0.5729, 0.3029]], "relaxed_in": "r²SCAN", "starting_structure": "a calculated one from the Materials Project"}, "values": {"filled_shells": {"Pb 6s": {"electrons_per_atom": 1.9, "centre_eV": -4.65, "lower_mark_eV": -7.1, "upper_mark_eV": -0.4}, "Pb 6p": {"electrons_per_atom": 0.7, "centre_eV": -3.1, "lower_mark_eV": -5.8, "upper_mark_eV": -1.2}, "P 3p": {"electrons_per_atom": 1.1, "centre_eV": -5.21, "lower_mark_eV": -6.5, "upper_mark_eV": -2.6}, "O 2p": {"electrons_per_atom": 5.0, "centre_eV": -2.84, "lower_mark_eV": -6.6, "upper_mark_eV": -0.5}}, "shares_within_0.3_eV_of_the_valence_band_top_percent": {"O 2p": 90, "Pb 6s": 7, "the rest": 2}, "shares_within_0.3_eV_of_the_conduction_band_bottom_percent": {"Pb 6p": 77, "O 2p": 8, "P 3p": 2, "the rest": 13}, "shares_of_the_highest_filled_state_percent": {"O 2p": 87, "Pb 6s": 9, "the rest": 3}, "shares_of_the_lowest_empty_state_percent": {"Pb 6p": 75, "O 2p": 7, "P 3p": 3, "the rest": 15}}, "ground_state": {"method": "r²SCAN", "program": "our DFT code", "energy_above_hull_meV_per_atom": 0, "magnetic_order": "none"}, "notes_on_the_results": {"notes": ["The remaining notes are on the crystal's structure and ground state.", "The ground state's band edges weren't searched for again with spin–orbit coupling, so its gap with that may be too wide."]}, "run_times": {"this_property": ["Our DFT code, r²SCAN single point with density of states (52 atoms, 3×3×3 k-mesh, 294-point k-mesh for the density of states): 1.8 min on 16 vCPUs (AMD EPYC)."]}}